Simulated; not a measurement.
{"formula": "GdTa7O19", "space_group": "P-6c2", "property": "refractive index and optical absorption", "method": {"name": "r²SCAN by independent particles, moved to HSE06's gap, without excitons, local fields, phonons or spin–orbit coupling", "program": "dft", "known_error": "We have no test on magnets, and in our tests on 54 other crystals with direct gaps over 1.2 eV, it missed the refractive index measured below the gap by 3% on average."}, "notes": ["In a magnet one shift for all transitions is crude, and those within an ion's own shell, which colour many such crystals, are missing. r²SCAN misplaces the f levels of Gd, so the transitions from or to them are unreliable.", "Spin–orbit coupling, which is left out, narrows the band gap by an estimated 0.16 eV, and may move the onsets by as much.", "The onsets share the error of HSE06's gap. In our tests on 35 oxides of early transition metals to which it gave over 4 eV, HSE06's gap was always wider than the measured one, mostly an edge of absorption, by 1.0 eV on average.", "The remaining notes are on the crystal's structure and ground state.", "In a wide-gap oxide of Ti, V, Nb, Ta, Mo or W, the gap in r²SCAN is typically 0 to 15% below the measured edge of absorption, by our tests.", "With spin–orbit coupling a gap in r²SCAN is usually too narrow, so it needn't be nearer the real one than the gap without.", "r²SCAN can choose the wrong magnetic order, or give one to a crystal that really has none."], "caution": "The crystal's structure or ground state is in some doubt; see the notes after the results.", "values": {"refractive_index_at_long_wavelengths": 2.16, "electronic_permittivity": 4.64, "refractive_index_at_589_nm": 2.21, "refractive_index_at_589_nm_by_polarisation": {"across c": 2.19, "along c": 2.26}, "birefringence_at_long_wavelengths": 0.061, "birefringence_at_589_nm": 0.072, "abbe_number": 29, "onset_of_direct_absorption_at_1_per_μm_eV": 5.01, "onset_above_band_gap_eV": 0.21, "onset_of_direct_absorption_at_10_per_μm_eV": 5.29, "direct_absorption_at_589_nm_per_μm": 0, "efficiency_of_an_ideal_solar_cell_0.5_μm_thick_by_direct_absorption_percent": 0.0}, "structure": {"cell": {"a": 6.219, "c": 19.933}, "sites": [["Gd", "2a", 0, 0, 0], ["Ta", "2c", "1/3", "2/3", 0], ["Ta", "12l", 0.0268, 0.3338, 0.1559], ["O", "4g", 0, 0, 0.1315], ["O", "4h", "1/3", "2/3", 0.1669], ["O", "6k", 0.044, 0.2899, 0.25], ["O", "12l", 0.0969, 0.3809, 0.0563], ["O", "12l", 0.4205, 0.0871, 0.6534]], "relaxed_in": "r²SCAN", "starting_structure": "a calculated one from the Materials Project"}, "ground_state": {"method": "r²SCAN", "program": "dft", "energy_above_hull_meV_per_atom": 0, "magnetic_order": "ferromagnetic", "kind_of_order_is_decided_in_this_method": false}, "notes_on_the_results": {"notes": ["Every transition is moved up by 1.06 eV, which makes the least direct gap 4.81 eV, as in HSE06. That is also its band gap.", "The transition across r²SCAN's least direct gap, at K, is forbidden or nearly so: its Kane energy 2|p|²/m is under 0.01 eV. The first transition at that point whose mean Kane energy is 1 eV or more lies 0.35 eV higher.", "Some polarisation reaches 1 per μm at 4.89 eV, and at 5.12 eV all of them do, a spread of 0.23 eV. By axis, it is first reached at 5.12 eV across c and 4.89 eV along c.", "Up to 12 eV, the mean ε₂, smoothed, has a peak of 7.5 at 6.5 eV.", "The remaining notes are on the crystal's structure and ground state.", "The magnetic order is undecided, since the lowest states are too close to rank with confidence.", "The ground state's band edges weren't searched for again with spin–orbit coupling, so its gap with that may be too wide."]}, "run_times": {"this_property": ["HSE06 single point with band energies (54 atoms, 9 k-points, bands at 4 k-points, spin-polarised): 80 s on 32 vCPUs (AMD EPYC).", "r²SCAN single point with independent-particle optics, 2 runs (54 atoms, 72 k-points, spin-polarised): 4.5 min (1 k-point for the optics, 182 empty bands) and 50 min (243 empty bands) on 16 vCPUs (AMD EPYC).", "Together these used 15 vCPU-hours."]}}